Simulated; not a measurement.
{"formula": "Zr4Ag3Au", "space_group": "P4mm", "property": "optical response and colour of a metal", "method": {"name": "r²SCAN", "program": "dft", "known_error": "In our tests on 21 metals, its reflectance near 633 nm missed the measured one by 4 percentage points in the median, but by 19 to 28 in copper, TiN and AuAl₂, and in an earlier test by 38 in VN."}, "notes": ["The spectrum is that of independent particles, without local fields or spin–orbit coupling. The free electrons' damping isn't calculated, but taken as 0.1 eV. The transitions between bands are smeared by 0.1 eV, and their lifetimes, which would smooth peaks and dips, are left out.", "A reflectance is a flat surface's at normal incidence, and the colour is that of its mirror reflection in daylight. They and ε are means over polarisations. The film is free-standing and has that mean ε, and the sunlight is AM1.5G. The sphere is far smaller than the wavelength, and a value for a range is a mean over photon energy.", "r²SCAN puts the filled d bands of Ag too high, so any transitions from them begin too low, in a true metal by some tenths of an eV.", "The lowest plasmon is taken as the first energy at which ε₁ rises through zero with an ε₂ under 2, or under 5 if that zero is sharp. The strongest peak of energy loss can lie far higher. Over 8 eV ε₁ often grazes zero, so the plasmon can be many eV wide, and another zero could have counted. Its energy hasn't been tested against measurement."], "structure": {"cell": {"a": 4.938, "c": 6.548}, "sites": [["Zr", "1a", 0, 0, 0], ["Zr", "1b", 0.5, 0.5, 0.0078], ["Zr", "2c", 0.5, 0, 0.7118], ["Ag", "1a", 0, 0, 0.4701], ["Ag", "2c", 0.5, 0, 0.2447], ["Au", "1b", 0.5, 0.5, 0.4825]], "relaxed_in": "r²SCAN", "starting_structure": "a calculated one from the Open Quantum Materials Database"}, "values": {"unscreened_plasma_energy_of_free_electrons_eV": 4.06, "least_unscreened_plasma_energy_over_polarisations_eV": 3.85, "polarisation_of_plasmon_and_onset": "none, as they are those of the mean ε", "lowest_plasmon_eV": 12.72, "interband_onset_eV": null, "reflectance_percent": {"450 nm": 63, "550 nm": 56, "633 nm": 54, "650 nm": 54}, "permittivity_at_633_nm": {"ε1": 6.9, "ε2": 26}, "interband_ε2": {"0.5 eV": 9.0, "0.75 eV": 8.7, "1 eV": 21, "1.25 eV": 27, "1.5 eV": 27, "2 eV": 26, "3 eV": 13, "5 eV": 7.8}, "colour_CIELAB": {"L*": 80, "a*": 1, "b*": -6, "C*": 6}, "sunlight_absorbed_by_an_opaque_piece_percent": 44, "daylight_through_a_10_nm_film_percent": 17, "width_of_hyperbolic_range_eV": 0.0, "absorption_of_a_small_sphere_in_water_um2_per_um3": {"400 to 700 nm": 12, "700 to 1350 nm": 4.2}, "mean_interband_ε2_from_800_to_2500_nm": 19}, "ground_state": {"method": "r²SCAN", "program": "dft", "energy_above_hull_meV_per_atom": 0, "magnetic_order": "none"}, "notes_on_the_results": {"notes": ["The free electrons' plasma energy is 4.06 eV (4.2 across c and 3.8 along c). The mean ε₁ first rises through zero at 0.76 eV, but with an ε₂ of 13 that is too damped to count as a plasmon. The lowest zero that is sharp, or has little loss, is the plasmon at 12.72 eV.", "Up to 8 eV, the mean ε₂ of the transitions between bands has a local peak of 27 at 1.4 eV. It is already over 1 at 0.3 eV, the lowest energy that is looked at, so no onset is given. A clear window, in which it stays under 1 just above the plasmon, is looked for only where the plasmon lies under 5 eV.", "At 633 nm, depending on the polarisation, it reflects 53% across c and 57% along c, a contrast of 4 points.", "Between 0.5 and 5 eV, a small sphere of it in water absorbs with its most prominent peak at 0.73 eV, where its cross-section for each volume is 6.4 μm² per μm³ and ε is −1.0 + 9.1i for the polarisation that absorbs most. By 5 eV that cross-section has risen further, to 63. The sphere's plasmon needs ε₁ near −3.5 and a small ε₂.", "From 3.49 eV to 4.17 eV, ε₁ is negative for one polarisation and positive for another, and that is the widest of several such stretches. But to count as hyperbolic it has to be larger in size than ε₂ in both, and no such range is 0.05 eV wide. Within that stretch it comes nearest at 4.04 eV, where ε is −1.8 + 6.7i across c and 0.99 + 11i along c."]}, "run_times": {"this_property": ["r²SCAN single point with independent-particle optics (8 atoms, 392 k-points, 196-point k-mesh for the optics, 131 bands, k·p interpolation between the k-points): 60 s on 4 vCPUs (AMD EPYC)."]}}